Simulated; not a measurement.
{"formula": "Ag2ZnSnS4", "space_group": "I-4", "property": "point defect", "of": {"defect": "N on S's site"}, "method": {"name": "HSE06 supercell at one k-point, with the atoms held where r²SCAN left them after a search in PBEsol, and corrected for its size", "program": "VASP 6.6.1, with our DFT code for the band gap and the permittivities, and pydefect 0.10.1 for the correction"}, "notes": ["Charges from +3 to −1 were calculated, in a supercell of 48 atoms whose images lie 10.7 Å apart. There, at one mean-value k-point, away from Γ, VASP relaxed 17 defect structures with PBEsol, and then, with r²SCAN, the best at each charge that the defect held. A relaxation stops, often at its first step in the second functional, once it is predicted to gain under 4 meV more in the first or 8 meV in the second, and that gain is counted. One that runs out of steps may have up to 50 meV left. The size correction (after Kumagai and Oba) uses a static permittivity of 9.5 to 9.9 by axis.", "VASP then ran HSE06 on three of the defect's structures and on the perfect cell, with the atoms held. Those are the states that were stable in r²SCAN or might become so, and the hybrid hasn't tested any other charge. The valence-band top is the perfect cell's highest level, moved by r²SCAN's step from its k-point to the true top, and the gap of 1.6 eV is HSE06's by our DFT code. These values leave out spin–orbit coupling, which hardly changes the ground state's gap.", "Only the nearest neighbours are listed, so longer bonds may be left out.", "The remaining notes are on the crystal's structure and ground state.", "r²SCAN puts Cu's and Ag's filled d levels too high, so such a compound's gap is typically 0.6 to 1.1 eV too narrow, and can close."], "values": {"host_band_gap_eV": 1.63, "stable_charges": [0, -1], "transition_levels": [{"charges": "0/-1", "above_valence_band_eV": 0.56, "below_conduction_band_eV": 1.07}]}, "structure": {"cell": {"a": 5.818, "c": 10.861}, "sites": [["Ag", "2a", 0, 0, 0], ["Ag", "2c", 0, 0.5, 0.25], ["Zn", "2b", 0, 0, 0.5], ["Sn", "2d", 0, 0.5, 0.75], ["S", "8g", 0.2238, 0.2448, 0.6213]], "relaxed_in": "r²SCAN", "starting_structure": "a calculated one from the Alexandria database"}, "ground_state": {"method": "r²SCAN", "program": "our DFT code", "energy_above_hull_meV_per_atom": 0, "magnetic_order": "none"}, "notes_on_the_results": {"notes": ["As the Fermi level rises through the gap, the defect's charge goes from 0 to −1. (0/−1) lies 0.56 eV above the valence-band top and 1.07 eV below the conduction-band bottom. No positive state was found to be stable in the gap.", "Counting from the valence-band top, the study from r²SCAN's energies, in the same gap, has (0/−1) at 0.71 eV.", "At a charge of −1, it has 1 Zn at 1.93 Å, 1 Sn at 2.00 Å and 2 Ag at 2.24 Å, where S had 1 Zn at 2.34 Å, 1 Sn at 2.42 Å and 2 Ag at 2.56 Å. At a charge of 0, with one unpaired electron and 48% of the atoms' spin on one N, it has 1 Zn at 1.97 Å, 1 Sn at 2.06 Å and 2 Ag at 2.21 Å, where S had 1 Zn at 2.34 Å, 1 Sn at 2.42 Å and 2 Ag at 2.56 Å."], "on_the_method": {"known_error": "Only two deep acceptors' levels were checked, which were 0.06 and 0.13 eV deeper than measured."}}, "run_times": {"this_property": ["Our DFT code, r²SCAN single point (8 atoms, 4×4×4 k-mesh): 9 s on 4 vCPUs (AMD EPYC).", "Our DFT code, HSE06 single point with band energies (8 atoms, 75 k-points, bands at 1 k-point): 49 s on 16 vCPUs (AMD EPYC).", "Our DFT code, r²SCAN single point with band energies (8 atoms, 5×5×5 k-mesh, bands at 4 k-points): 9 s on 4 vCPUs (AMD EPYC).", "Our DFT code, r²SCAN DFPT Γ-point phonons, permittivity and Born charges with their ground state (8 atoms, 128 k-points, 432-point k-mesh for the density and further k-points of its own for the field's response): 92 s on 16 vCPUs (AMD EPYC).", "pydefect, finite-size charge corrections, 24 runs: 2 to 3 s each on 4 vCPUs, summing to 57 s.", "Its runs, timed or not, include those on the perfect crystal, and the semilocal search for the defect's structures."]}}